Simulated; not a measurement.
{"formula": "C16H8N2", "space_group": "P-1", "property": "refractive index and optical absorption", "method": {"name": "r²SCAN+rVV10 by independent particles, moved to HSE06's gap, without excitons, local fields, phonons or spin–orbit coupling", "program": "dft", "known_error": "In our tests on three crystals of molecules or rare-gas atoms the refractive index was 6 to 9% too high, partly because their relaxed cells are denser than the measured ones."}, "notes": ["Local fields, which are strong in a molecule or a molecular ion, would lower the index most along its bonds, and can halve the birefringence.", "The onsets rest on HSE06's gap, which is too narrow in such crystals, and leave out excitons, which lower a real edge and so take back much of that error, or reverse it. In our two tests, that gap lay 0.3 and 0.4 eV above the measured edge of absorption.", "Coordinates of k are in the reciprocal axes of the conventional cell."], "caution": "Some of these results are doubtful; see the notes after them.", "structure": {"cell": {"a": 3.739, "b": 8.262, "c": 9.004, "alpha": 72.6, "beta": 78.53, "gamma": 88.38}, "sites": [["C", "2i", 0.0111, 0.2671, 0.4085], ["C", "2i", 0.0473, 0.8461, 0.6758], ["C", "2i", 0.0934, 0.1907, 0.1653], ["C", "2i", 0.2082, 0.4158, 0.3318], ["C", "2i", 0.2969, 0.344, 0.0816], ["C", "2i", 0.3547, 0.4595, 0.1667], ["C", "2i", 0.3812, 0.2747, 0.8328], ["C", "2i", 0.4434, 0.3878, 0.9172], ["H", "2i", 0.0483, 0.1022, 0.1025], ["H", "2i", 0.1001, 0.7655, 0.4652], ["H", "2i", 0.2063, 0.963, 0.6151], ["H", "2i", 0.2574, 0.502, 0.3963], ["N", "2i", 0.327, 0.1835, 0.7632]], "relaxed_in": "r²SCAN+rVV10", "starting_structure": "a measured one from the Crystallography Open Database"}, "values": {"refractive_index_at_long_wavelengths": 2.06, "electronic_permittivity": 4.39, "refractive_index_at_589_nm": 2.76, "refractive_index_at_589_nm_by_polarisation": {"at 37° from a": 1.64, "at 34° from c": 2.66, "at 33° from b": 3.98}, "birefringence_at_long_wavelengths": 0.783, "birefringence_at_589_nm": 2.34, "abbe_number": null, "onset_of_direct_absorption_at_1_per_μm_eV": 2.08, "onset_above_band_gap_eV": 0.08, "onset_of_direct_absorption_at_10_per_μm_eV": 2.14, "direct_absorption_at_589_nm_per_μm": 5.3, "efficiency_of_an_ideal_solar_cell_0.5_μm_thick_by_direct_absorption_percent": 17.6}, "ground_state": {"method": "r²SCAN+rVV10", "program": "dft", "energy_above_hull_meV_per_atom": 248, "magnetic_order": "none"}, "notes_on_the_results": {"notes": ["Every transition is moved up by 0.50 eV, which makes the least direct gap 2.08 eV, as in HSE06. The band gap in HSE06 is 2.00 eV, and without phonons nothing is absorbed between the two.", "The transition across r²SCAN+rVV10's least direct gap, at the zone-boundary point k = (0, 0.5, 0), is weak: its Kane energy 2|p|²/m is 0.41 eV, as a mean over polarisations. The first transition at that point whose mean Kane energy is 1 eV or more lies 1.30 eV higher. But absorption is strong just above that gap, so the transition across the least direct gap doesn't describe the edge.", "Some polarisation reaches 1 per μm at 2.08 eV, and each has done so by 3.45 eV. But they don't all reach it at once until 4.30 eV.", "Up to 9 eV, the mean ε₂, smoothed by 0.1 eV, has 6 peaks, of which the lowest in energy and the most prominent are 3.2 at 2.6 eV, 6.0 at 3.6 eV, 8.0 at 4.4 eV and 4.1 at 6.7 eV.", "Light of 589 nm lies above the direct gap, so the index there is the real part of a complex one, which we haven't tested and which can change fast with the wavelength. The mean index rises by 0.0711 from 656 to 486 nm, for an Abbe number of 24.8, which doesn't count, since the crystal absorbs at or near those wavelengths.", "The mean indices, the absorption, its onsets and the efficiency are from n and k averaged over the three principal polarisations, whose permittivities are the eigenvalues of the complex tensor. The electronic permittivity is the mean of those eigenvalues in the static limit, and so needn't be the mean index squared. At 589 nm the three polarisations have indices of 1.64, 2.66 and 3.98, and coefficients 4πk/λ of 0.17, 0.10 and 16 per μm. The onsets that are given for single polarisations are for linear ones, which needn't be these. Where the polarisations differ much, a real film or powder can be far from their mean, depending on its grains' size and orientation.", "Sunlight (AM1.5G) offers 14.5 mA/cm² above the band gap of 2.00 eV, of which a film 500 nm thick on a mirror, with no reflection at its front, absorbs 11.2 by direct transitions. With only the radiative loss of a perfect absorber with that gap, a film's efficiency would be 17.6%.", "At photon energies where a polarisation has a negative ε₁ and an ε₂ under 0.05, it reflects light and hardly absorbs it, so its k counts as zero in the absorption, the onsets and the efficiency.", "The remaining notes are on the crystal's structure and ground state.", "In our tests on crystals of molecules, so narrow a gap in r²SCAN+rVV10 was typically 25 to 40% narrower than HSE06's, which may itself be too narrow."]}, "run_times": {"this_property": ["HSE06 single point with band energies (26 atoms, 63 k-points, bands at 7 k-points): 39 s on 16 vCPUs (Intel Xeon).", "r²SCAN+rVV10 single point with independent-particle optics (26 atoms, 72 k-points, 105 bands, k·p interpolation between the k-points): 16 s on 16 vCPUs (Intel Xeon).", "r²SCAN+rVV10 single point with independent-particle optics (26 atoms, 72 k-points, 1 k-point for the optics, 35 empty bands): 12 s on 16 vCPUs (Intel Xeon).", "Together these used 18 vCPU-minutes."]}}